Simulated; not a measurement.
{"formula": "EuGaN", "space_group": "P4/nmm", "property": "relaxed structure and formation energy", "method": {"name": "r²SCAN", "program": "dft", "known_error": "On compounds other than oxides and halides in our tests, it missed measured formation enthalpies by 0.06 eV per atom and volumes by 1.6% on average. Its competing phases and elements may have used any of our builds. Put on one zero, their energies agreed within 0.13 meV per atom in nine of ten, but about one magnetic run in fifty ended in another state."}, "notes": ["A learned potential took the relaxation's first steps, and DFT finished it. No distortion of lower symmetry was looked for, except any that an order of spins or orbitals brings, so the crystal may be unstable against one.", "The hull is built from a list of measured and predicted phases of these elements, in the same method. Most of those were relaxed by a learned potential and then loosely by DFT, which in a few left the potential's cell as it was.", "The states at the Fermi level are averaged over about 0.1 eV.", "Our list of phases has no other structure of this formula, so none was compared.", "r²SCAN puts Eu's filled 4f levels too high, which narrows the gap of a compound of divalent Eu or closes it, and its volume can be 5% too small. It also binds trivalent Eu too weakly, by about 0.6 eV for each Eu atom beyond its usual error, in our test against measurement.", "r²SCAN can choose the wrong magnetic order in a metal."], "caution": "Some of these results are doubtful; see the notes after them.", "values": {"formation_energy_eV_per_atom": -0.925, "energy_above_hull_meV_per_atom": 0, "cohesive_energy_eV_per_atom": 4.2, "band_gap_eV": 0.0, "states_at_fermi_level_per_eV_per_atom": 0.65, "unenhanced_sommerfeld_coefficient_mJ_per_K2_per_mol_of_atoms": 1.54, "density_g_per_cm3": 7.72, "volume_Å3_per_atom": 16.9, "magnetic_order": "antiferromagnetic", "kind_of_order_is_decided_in_this_method": false, "net_moment_μB_per_formula_unit": 0.0, "dimensions_of_bonding": 3, "is_polar": false, "nearest_neighbours_Å": {"Ga–N": 1.91, "Eu–N": 2.45}, "neighbours": {"Eu": "5 N (1 at 2.45 and 4 at 2.61 Å), 5 Ga (1 at 3.08 and 4 at 3.28 Å) and 8 Eu (4 at 3.53 and 4 at 3.69 Å)", "Ga": "1 N at 1.91 Å, 4 Ga at 2.83 Å and 5 Eu (1 at 3.08 and 4 at 3.28 Å)", "N": "1 Ga at 1.91 Å and 5 Eu (1 at 2.45 and 4 at 2.61 Å) [NGaEu₅ octahedron]"}, "lowest_mixture_of_other_formulas": [{"formula": "Eu2GaN2", "space_group": "P4_2/mbc", "share_of_atoms": 0.741, "formation_energy_eV_per_atom": -1.035, "structure_is_by_analogy": true}, {"formula": "EuGa4", "space_group": "I4/mmm", "share_of_atoms": 0.185, "formation_energy_eV_per_atom": -0.504, "structure_is_from": "the Materials Project"}, {"formula": "GaN", "space_group": "P6_3mc", "share_of_atoms": 0.074, "formation_energy_eV_per_atom": -0.653, "structure_is_from": "the Materials Project"}], "energy_above_that_mixture_meV_per_atom": -17}, "structure": {"origin_choice": 2, "cell": {"a": 3.69, "c": 7.445}, "sites": [["Eu", "2c", 0.25, 0.25, 0.1602], ["Ga", "2c", 0.25, 0.25, 0.5739], ["N", "2c", 0.25, 0.25, 0.8308]], "relaxed_in": "r²SCAN", "before_relaxation": {"source": "a calculated one, made by putting other elements into a structure from the Materials Project or the Crystallography Open Database and relaxing it with the learned potential PET-OMat", "space_group": "P4/nmm", "origin_choice": 2, "cell": {"a": 3.703, "c": 7.491}, "sites": [["Eu", "2c", 0.25, 0.25, 0.1595], ["Ga", "2c", 0.25, 0.25, 0.5742], ["N", "2c", 0.25, 0.25, 0.8331]]}}, "notes_on_the_results": {"notes": ["Through its 5 N, Eu shares edges with 8 Eu, and corners with 4 Eu (Eu–N–Eu 177°). That count leaves out Ga.", "The formation energy is relative to distorted bcc Eu (antiferromagnetic in r²SCAN), α-Ga and N₂ molecules.", "The relaxed crystal is itself among the listed phases, one built by analogy with a form of CaGaN.", "The magnetic order is undecided, since the lowest states are too close to rank with confidence."]}, "run_times": {"relaxation_and_ground_state": ["r²SCAN single point, 8 runs (spin-polarised): from 9 s (6 atoms, 100 k-points) to 39 s (6 atoms, 968 k-points) on 4 vCPUs (Intel Xeon), summing to 3.2 min.", "r²SCAN single point, 6 runs (spin-polarised): from 11 s (12 atoms, 484 k-points) to 23 s (12 atoms, 256 k-points, light settings) on 16 vCPUs (Intel Xeon), summing to 1.7 min.", "r²SCAN relaxation, 2 runs (spin-polarised, 5 steps): 10 s (6 atoms, 384 k-points) and 44 s (12 atoms, 484 k-points) on 16 vCPUs (Intel Xeon).", "r²SCAN single point with band energies (12 atoms, 484 k-points, bands at 123 k-points, spin-polarised): 33 s on 16 vCPUs (AMD EPYC).", "Together these used 64 vCPU-minutes."]}}